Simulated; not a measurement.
{"formula": "C16H14Br2N2O2", "space_group": "P2_1/c", "property": "band gap", "method": {"name": "HSE06, without phonons or spin–orbit coupling, but for the values that name the coupling", "program": "dft", "known_error": "In our tests on crystals of molecules or rare-gas atoms, HSE06's gap was 2 to 4.6 eV narrower than our G₀W₀'s and 3.8 narrower than one measured band gap, though 0.3 above one edge of absorption."}, "notes": ["Coordinates of k are in the reciprocal axes of the conventional cell."], "structure": {"cell": {"a": 16.346, "b": 4.755, "c": 9.57, "beta": 96.44}, "sites": [["C", "4e", 0.0298, 0.1045, 0.0373], ["C", "4e", 0.0849, 0.5296, 0.6564], ["C", "4e", 0.1979, 0.6428, 0.9239], ["C", "4e", 0.2044, 0.0766, 0.329], ["C", "4e", 0.2646, 0.7116, 0.0208], ["C", "4e", 0.2776, 0.2299, 0.3348], ["C", "4e", 0.3373, 0.5609, 0.0225], ["C", "4e", 0.3443, 0.1626, 0.4315], ["H", "4e", 0.0021, 0.7822, 0.4208], ["H", "4e", 0.0686, 0.1981, 0.9634], ["H", "4e", 0.1356, 0.1436, 0.6966], ["H", "4e", 0.1414, 0.7606, 0.9208], ["H", "4e", 0.2602, 0.616, 0.5934], ["H", "4e", 0.2824, 0.0976, 0.7623], ["H", "4e", 0.401, 0.2814, 0.4345], ["O", "4e", 0.0816, 0.718, 0.1842], ["N", "4e", 0.1396, 0.1506, 0.2263], ["Br", "4e", 0.4287, 0.6667, 0.1526]], "relaxed_in": "r²SCAN+rVV10", "starting_structure": "a measured one from the Crystallography Open Database"}, "values": {"band_gap_eV": 4.47, "gap_type": "direct", "valence_top_at": "zone-boundary point k = (0.5, 0, 0)", "conduction_bottom_at": "zone-boundary point k = (0.5, 0, 0)", "least_direct_gap_eV": 4.47, "band_gap_with_spin_orbit_eV": 4.47}, "ground_state": {"method": "r²SCAN+rVV10", "program": "dft", "energy_above_hull_meV_per_atom": 246, "band_gap_eV": 3.67, "magnetic_order": "none"}, "notes_on_the_results": {"notes": ["Spin–orbit coupling doesn't change the gap in r²SCAN on this structure, and so is taken not to change HSE06's.", "The remaining notes are on the crystal's structure and ground state.", "Its volume ends 7% smaller than in the measured structure from which it began. The calculation leaves out thermal and zero-point expansion."]}, "run_times": {"this_property": ["HSE06 single point with band energies (72 atoms, 8 k-points, bands at 5 k-points): 25 s on 32 vCPUs (AMD EPYC).", "r²SCAN single point, 2 runs (72 atoms): 11 s (16 k-points) and 24 s (60 k-points) on 16 vCPUs (Intel Xeon).", "r²SCAN single point with band energies, 2 runs (72 atoms, 16 k-points): 17 s (bands at 5 k-points) and 23 s (bands at 41 k-points) on 16 vCPUs.", "r²SCAN+SOC single point with band energies (72 atoms, 16 k-points, with a search for the band edges over many further k-points): 34 s on 16 vCPUs (AMD EPYC).", "Together these used 42 vCPU-minutes.", "Of these, the runs added for a study of the band edges with spin–orbit coupling (methods run: r²SCAN, r²SCAN+SOC) used 29 vCPU-minutes.", "A calculation may also rest on runs that weren't added for it."]}}